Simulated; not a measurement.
{"formula": "K2AcRhO5", "space_group": "Immm", "property": "Bader charges", "method": {"name": "r²SCAN, with Bader's analysis of the density", "program": "our DFT code", "known_error": "In our tests on over 100 crystals, our DFT code's and VASP's mean charges of an element differed by 0.01 e in the median, and by about 0.3 e at most, in perchlorates, where our DFT code's match a calculation with all the electrons."}, "notes": ["Sites are numbered by element in the order of the structure's list, and are given only where an element's atoms differ by 0.05 e or more.", "A Bader charge is not an oxidation state: in a salt it's usually smaller, and in an alloy it also counts how the atoms share the space.", "Our own script averages the atoms' charges, and gives any maximum of the density on a bond between two like atoms of a non-metal or metalloid to those atoms.", "Electrons between the atoms, as in an electride, count as an atom's unless the density has a maximum there.", "The values leave out spin–orbit coupling.", "The remaining notes are on the crystal's structure and ground state.", "Without a U, r²SCAN can turn an insulating oxide or halide with moments into a metal.", "The magnetic orders were compared without spin–orbit coupling, which is strong on Rh, and can change which is lowest.", "r²SCAN can give a metal moments that are too large, or that the real one lacks, and can choose the wrong order."], "structure": {"cell": {"a": 3.8, "b": 5.697, "c": 12.761}, "sites": [["K", "4i", 0, 0, 0.2141], ["Rh", "2b", 0, 0.5, 0.5], ["Ac", "2d", 0.5, 0, 0.5], ["O", "2a", 0, 0, 0], ["O", "8l", 0, 0.245, 0.395]], "relaxed_in": "r²SCAN", "starting_structure": "a calculated one from the Alexandria database"}, "values": {"mean_charges_e": {"K": 0.83, "Rh": 1.79, "Ac": 2.28, "O": -1.15}, "charges_of_unlike_sites_e": {"O1": -1.02, "O2": -1.18}, "mean_basin_volumes_Å3": {"K": 18.8, "Rh": 9.8, "Ac": 22.0, "O": 13.7}}, "ground_state": {"method": "r²SCAN", "program": "our DFT code", "energy_above_hull_meV_per_atom": 18, "magnetic_order": "antiferromagnetic"}, "run_times": {"this_property": ["Our DFT code, r²SCAN single point with Bader charges (18 atoms, 480 k-points, spin-polarised): 69 s on 16 vCPUs (Intel Xeon)."]}}